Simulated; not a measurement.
{"conductor": "TiSi2 (C54)", "space_group": "Fddd (70)", "shape": "a free-standing (010) film with both faces ending in Si that, as cut, lies 0.72 Å above the next layer, of Ti", "atoms_in_the_bare_cut's_repeat": "Ti3Si6", "cover_on_the_upper_face": "H", "nominal_thickness_nm_at_r²SCAN's_lattice": 0.62, "series": ["The (010) films of TiSi2 (C54) with both faces ending in Si that, as cut, lies 0.72 Å above the next layer, of Ti, with H on the upper face", "Covers on the 0.62 nm (010) film of TiSi2 (C54) with both faces ending in Si that, as cut, lies 0.72 Å above the next layer, of Ti"], "about": "The ballistic conductance counts the channels that are open along the current, with the atoms at rest. It's the most that this perfect periodic structure could pass, with ideal contacts, and isn't a resistivity: a real line conducts far less once it's longer than a mean free path, and roughness can scatter its surface's states most.", "method": "Plane-wave PAW DFT in VASP, in r²SCAN, PBEsol and RPBE, at 450 eV, with the datasets H, Si and Ti_pv, about 13 Å of vacuum and no dipole correction. The structure is r²SCAN's, and in PBEsol and RPBE it's scaled evenly to that method's own bulk volume, without being relaxed again. The self-consistent run, which gives the work function, has a Gaussian smearing of 0.06 eV, and k-points that span 60 Å or more. In its fixed potential we took the bands and their slopes at 699 k-points in r²SCAN, on a mesh that is 2 times as fine near the Fermi level. Our own script then continued each level linearly across its cell of that mesh, found the chemical potential at 300 K, and averaged the number of open channels over the electrons' energies. The bulk's values are calculated likewise, along the same direction. The nominal thickness is that of a layer that holds the conductor's atoms at the bulk's mean volume for an atom. The adsorption energy is over the bare film and half of a molecule of H2, at 0 K and with no zero-point energy, so a negative one binds. 1 fΩ m² is 10⁻¹⁵ Ω m², and one quantum is 77.5 µS.", "structure_found_by": "It's a flat cut through the crystal. It keeps r²SCAN's bulk lattice along its plane, in the shortest repeat. PBEsol relaxed all its atoms, both as cut and from a shaken start with no symmetry. The shaken one ended 0.072 eV lower, and r²SCAN then relaxed that. Longer repeats and other packings weren't searched, so it needn't be the lowest form, and a real film might reconstruct or break up. One H atom in each repeat was then set on the upper face at 6 places in turn, and the whole film was shaken and relaxed in PBEsol. Those ended up to 0.24 eV apart, and r²SCAN relaxed the lowest, in any symmetry that it nearly had and that cost it no energy. It did the same for the next that was over 0.02 eV higher, and this is the lower of the two. Other coverages, other orders and starts beneath the face weren't tried. The cover has one atom in each repeat of the bare film, or 4.9 per nm². It's perfectly ordered, so it changes the bands but scatters nothing. Its atoms lie 4.8 Å apart, in rows that are 4.3 Å apart and run at 0° to [100] and 61° to [10-1]. r²SCAN's relaxation has 0.1 eV of smearing, and k-points that span 40 Å or more. With those it also tried a start with parallel moments and one with mixed signs. No moment of 0.1 μB stayed that lowers the cell by 3 meV, so the final runs start with no spin.", "tests": "Our sums gave free electrons' exact conductance within 1% in one, two and three dimensions, but they can miscount at a node or a small gap, usually upwards, unless the mesh there is very fine. Several metals' bulk conductances are within about 1% of those that a second code, our DFT code, gave by another method, and CoSi's and CuAl2's within 3%. A finer mesh moved most tested bulks' by at most about 1%. In seven films, of Cu, Ru, Mo, NiAl, MoP, CoSi and NbAs, a cutoff of 600 eV, 5 Å more vacuum, denser k-points or a finer mesh for the bands moved r²SCAN's conductance by at most 1.1%, its excess energy by 0.4% and its work function by 0.03 eV (0.7%). ", "lab_check": "The conductance hasn't been checked against measurements. The work functions missed our check, on 24 clean faces of ten elements, in films of 1.5 nm or more, against Derry, Kern and Worth's recommended values (as arXiv:1902.07811 quotes them). On average r²SCAN's were 0.28 eV (5.9%) off, PBEsol's 0.20 eV (4.2%) and RPBE's 0.41 eV (8.7%), mostly too low, where our mark was 5%. Their changes between faces were 38 to 43% off, against a mark of 35%, though about 89% had the right sign.", "results": {"r²SCAN": {"ballistic_conductance_along": {"[100]": {"in_quanta_of_2e2_over_h_per_nm_of_width": 2.52, "per_area_of_the_cross_section_per_fOhm_m2": 0.316, "the_bulk's_per_fOhm_m2": 0.669, "over_the_bulk's": 0.473, "over_the_bare_film's": 0.627, "quanta_with_the_chemical_potential_shifted_by_eV": {"-0.2": 2.71, "-0.1": 2.33, "+0.1": 2.66, "+0.2": 4.1}, "conductivity_over_the_bulk's_if_all_states_had_one_lifetime": 0.262}, "[10-1]": {"in_quanta_of_2e2_over_h_per_nm_of_width": 2.59, "per_area_of_the_cross_section_per_fOhm_m2": 0.325, "the_bulk's_per_fOhm_m2": 0.583, "over_the_bulk's": 0.558, "over_the_bare_film's": 0.7, "quanta_with_the_chemical_potential_shifted_by_eV": {"-0.2": 3.09, "-0.1": 2.6, "+0.1": 2.54, "+0.2": 3.64}, "conductivity_over_the_bulk's_if_all_states_had_one_lifetime": 0.262}}, "density_of_states_at_the_chemical_potential_per_eV_and_atom_of_the_conductor": 0.334, "the_bulk's_density_of_states": 0.356, "mean_of_the_two_faces'_work_functions_eV": 4.57, "adsorption_energy_eV_per_atom": -0.41}, "PBEsol": {"lengths_scaled_by": 0.9958, "ballistic_conductance_along": {"[100]": {"in_quanta_of_2e2_over_h_per_nm_of_width": 2.72, "per_area_of_the_cross_section_per_fOhm_m2": 0.343, "the_bulk's_per_fOhm_m2": 0.672, "over_the_bulk's": 0.51, "over_the_bare_film's": 0.682, "quanta_with_the_chemical_potential_shifted_by_eV": {"-0.2": 2.87, "-0.1": 2.53, "+0.1": 3.14, "+0.2": 4.89}, "conductivity_over_the_bulk's_if_all_states_had_one_lifetime": 0.27}, "[10-1]": {"in_quanta_of_2e2_over_h_per_nm_of_width": 2.75, "per_area_of_the_cross_section_per_fOhm_m2": 0.346, "the_bulk's_per_fOhm_m2": 0.586, "over_the_bulk's": 0.591, "over_the_bare_film's": 0.756, "quanta_with_the_chemical_potential_shifted_by_eV": {"-0.2": 3.26, "-0.1": 2.82, "+0.1": 2.89, "+0.2": 4.03}, "conductivity_over_the_bulk's_if_all_states_had_one_lifetime": 0.258}}, "density_of_states_at_the_chemical_potential_per_eV_and_atom_of_the_conductor": 0.412, "the_bulk's_density_of_states": 0.38, "mean_of_the_two_faces'_work_functions_eV": 4.57, "adsorption_energy_eV_per_atom": -0.47}, "RPBE": {"lengths_scaled_by": 1.0101, "ballistic_conductance_along": {"[100]": {"in_quanta_of_2e2_over_h_per_nm_of_width": 2.61, "per_area_of_the_cross_section_per_fOhm_m2": 0.325, "the_bulk's_per_fOhm_m2": 0.661, "over_the_bulk's": 0.491, "over_the_bare_film's": 0.657, "quanta_with_the_chemical_potential_shifted_by_eV": {"-0.2": 2.88, "-0.1": 2.45, "+0.1": 2.98, "+0.2": 4.73}, "conductivity_over_the_bulk's_if_all_states_had_one_lifetime": 0.267}, "[10-1]": {"in_quanta_of_2e2_over_h_per_nm_of_width": 2.66, "per_area_of_the_cross_section_per_fOhm_m2": 0.331, "the_bulk's_per_fOhm_m2": 0.576, "over_the_bulk's": 0.575, "over_the_bare_film's": 0.731, "quanta_with_the_chemical_potential_shifted_by_eV": {"-0.2": 3.29, "-0.1": 2.73, "+0.1": 2.8, "+0.2": 3.9}, "conductivity_over_the_bulk's_if_all_states_had_one_lifetime": 0.262}}, "density_of_states_at_the_chemical_potential_per_eV_and_atom_of_the_conductor": 0.402, "the_bulk's_density_of_states": 0.397, "mean_of_the_two_faces'_work_functions_eV": 4.41, "adsorption_energy_eV_per_atom": -0.25}}, "agreement_on_the_conductance_per_area": {"[100]": {"range_across_methods_as_percent_of_their_mean": 8, "it_is": "below the bulk's in every method"}, "[10-1]": {"range_across_methods_as_percent_of_their_mean": 6, "it_is": "below the bulk's in every method"}}, "inside_the_film": {"about": "In r²SCAN. The shares of the conductance along [100] weigh each state by its projections on the atoms' spheres, which favour d orbitals.", "layers": 9, "spacings_of_the_top_layers_in_the_bulk_and_here_A": [[0.72, 0.726], [0.72, 0.692], [0.618, 0.513]], "the_cover": {"atoms_per_nm2": 4.9, "height_over_the_conductor's_highest_atom_A": 0.69, "bonds_within_1.25_times_its_shortest_A": {"Si": [1.62], "Ti": [1.92]}, "percent_of_the_conductance": 0.5}, "percent_of_the_conductance_by_layer_from_the_top": [["Si", 1.9], ["Ti", 28.3], ["Si", 2.6], ["Si", 2.0], ["Ti", 20.8], ["Si", 2.8], ["Si", 3.4], ["Ti", 33.3], ["Si", 4.4]]}, "structure_in_r²SCAN": {"repeat_A": [[4.7813, 0.0, 0.0], [2.3906, 4.2622, 0.0]], "currents'_directions": {"[100]": [1.0, 0.0, 0.0], "[10-1]": [0.489, 0.872, 0.0]}, "atoms_A": [["Si", -1.155, 2.358, 7.55], ["Ti", 2.173, 4.315, 8.148], ["Si", 1.071, 2.122, 8.792], ["Si", -0.21, 4.228, 9.209], ["Ti", -1.394, 2.117, 10.202], ["Si", 2.209, 4.247, 10.885], ["Si", 1.068, 2.13, 11.398], ["Ti", -0.193, 4.235, 12.09], ["Si", -0.791, 1.72, 12.815], ["H", 3.822, 3.18, 13.504]]}, "run_times": ["r²SCAN relaxation of a bulk crystal, in VASP, 2 runs (6 atoms): 101 to 345 s each on 16 vCPUs (AMD EPYC).", "r²SCAN bands of a bulk crystal, in VASP (6 atoms): 865 s on 32 vCPUs (AMD EPYC).", "PBEsol relaxation of a bulk crystal, in VASP, 2 runs (6 atoms): 52 to 232 s each on 16 vCPUs (AMD EPYC).", "PBEsol bands of a bulk crystal, in VASP (6 atoms): 338 s on 32 vCPUs (Intel Xeon).", "RPBE relaxation of a bulk crystal, in VASP, 2 runs (6 atoms): 48 to 154 s each on 16 vCPUs (AMD EPYC).", "RPBE bands of a bulk crystal, in VASP (6 atoms): 447 s on 32 vCPUs (AMD EPYC).", "PBEsol relaxation of a film, in VASP, 10 runs (9 to 10 atoms): 121 to 860 s each on 16 vCPUs (AMD EPYC, Intel Xeon).", "r²SCAN relaxation of a film, in VASP, 3 runs (9 to 10 atoms): 1,141 to 2,362 s each on 16 vCPUs (AMD EPYC, Intel Xeon).", "r²SCAN single point of a film, in VASP, 7 runs (9 to 10 atoms): 353 to 996 s each on 16 vCPUs (AMD EPYC, Intel Xeon).", "r²SCAN bands of a film, in VASP, 2 runs (9 to 10 atoms): 2,194 to 4,569 s each on 16 vCPUs (AMD EPYC, Intel Xeon).", "r²SCAN single point of a bulk crystal, in VASP (6 atoms): 340 s on 16 vCPUs (Intel Xeon).", "PBEsol bands of a film, in VASP, 2 runs (9 to 10 atoms): 752 to 2,254 s each on 16 vCPUs (AMD EPYC, Intel Xeon).", "PBEsol single point of a bulk crystal, in VASP (6 atoms): 124 s on 16 vCPUs (AMD EPYC).", "RPBE bands of a film, in VASP, 2 runs (9 to 10 atoms): 755 to 2,588 s each on 16 vCPUs (AMD EPYC, Intel Xeon).", "RPBE single point of a bulk crystal, in VASP (6 atoms): 113 s on 16 vCPUs (AMD EPYC).", "PBEsol relaxation of a film, in VASP, which ended unfinished, 7 runs (10 atoms): 1,196 to 1,623 s each on 16 vCPUs (AMD EPYC, Intel Xeon).", "r²SCAN relaxation of a molecule, in VASP, 2 runs (2 atoms): 26 to 31 s each on 16 vCPUs (AMD EPYC).", "r²SCAN single point of a molecule, in VASP (2 atoms): 12 s on 16 vCPUs (AMD EPYC).", "PBEsol single point of a film, in VASP (9 atoms): 241 s on 16 vCPUs (Intel Xeon).", "PBEsol relaxation of a molecule, in VASP, 2 runs (2 atoms): 6 to 11 s each on 16 vCPUs (AMD EPYC, Intel Xeon).", "PBEsol single point of a molecule, in VASP (2 atoms): 7 s on 16 vCPUs (AMD EPYC).", "RPBE single point of a film, in VASP (9 atoms): 279 s on 16 vCPUs (AMD EPYC).", "RPBE relaxation of a molecule, in VASP, 2 runs (2 atoms): 6 to 25 s each on 16 vCPUs (AMD EPYC).", "RPBE single point of a molecule, in VASP (2 atoms): 8 s on 16 vCPUs (AMD EPYC)."]}